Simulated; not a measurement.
{"formula": "Sr2MgCu4Si3", "space_group": "P-4m2", "property": "orbital make-up of the electronic states", "method": {"name": "r²SCAN, with Löwdin's projections of the states", "program": "our DFT code", "known_error": "In our tests on 61 crystals, our DFT code and VASP agreed within 0.05 eV on a centre and 1 point on a share nine times in ten, but another choice of orbitals often changes a share by 10 to 60% of itself, and typically moves a centre by 0.1 eV, or by 0.3 for an early metal's d and 0.7 for a metal's p."}, "notes": ["Our DFT code projects the states on free atoms' orbitals, made orthogonal by Löwdin's method, and our own script averages over energy, so counts and shares are approximate.", "A shell's centre is the mean energy of the middle 80% of its filled states, over all its element's atoms, and its marks are the means around their 10% and 90% points. Its count includes its share of the bonds, so a formally empty shell has one too.", "Energies are from the Fermi level, and states are counted down to −12 eV, or −17 for Si 3p. A shell may have gaps between its marks, so its centre is a mean and needn't be a level. Weight in a distant band can pull a mark far out, and the centre too.", "Densities of states are of both spins, and are converged to about 5%, except beside narrow peaks and in dips. Those at the Fermi level are averaged over about 0.1 eV, so beside a steep edge they take in its tail.", "The rest of the states lies in shells that aren't named, such as most elements' outer s, or in no orbital, as between the atoms. Most metals' empty p shells aren't projected on, so their neighbours' counts and shares take in part of that weight.", "The empty d shell of Sr is projected on for the shares, and not for the counts.", "The d shell of Sr is wide enough to take in part of the neighbours' states, so its weight at the Fermi level can be too high."], "structure": {"cell": {"a": 4.224, "c": 10.108}, "sites": [["Sr", "2g", 0, 0.5, 0.262], ["Mg", "1a", 0, 0, 0], ["Cu", "1c", 0.5, 0.5, 0.5], ["Cu", "1d", 0, 0, 0.5], ["Cu", "2g", 0, 0.5, 0.8601], ["Si", "1b", 0.5, 0.5, 0], ["Si", "2g", 0, 0.5, 0.6214]], "relaxed_in": "r²SCAN", "starting_structure": "a calculated one from the Alexandria database"}, "values": {"filled_shells": {"Cu 3d": {"electrons_per_atom": 9.7, "centre_eV": -3.43, "lower_mark_eV": -4.2, "upper_mark_eV": -2.5}, "Si 3p": {"electrons_per_atom": 3.7, "centre_eV": -2.65, "lower_mark_eV": -5.0, "upper_mark_eV": -0.5}}, "states_at_the_fermi_level_per_eV_per_atom": 0.36, "mean_states_per_eV_per_atom_in_ranges_from_the_fermi_level": {"−1.5 to 0 eV": 0.46, "−0.3 to 0 eV": 0.37, "0 to 0.3 eV": 0.4, "0 to 1.5 eV": 0.32}, "shares_at_the_fermi_level_percent": {"Si 3p": 40, "Sr 4d": 25, "Cu 3d": 13, "the rest": 22}, "states_at_the_fermi_level_per_eV_per_atom_of_its_element": {"Sr 4d": 0.46, "Cu 3d": 0.11, "Si 3p": 0.48}}, "ground_state": {"method": "r²SCAN", "program": "our DFT code", "energy_above_hull_meV_per_atom": 75, "magnetic_order": "none"}, "notes_on_the_results": {"notes": ["Within 1.5 eV of the Fermi level the density of states, per eV and atom and averaged over about 0.1 eV, is highest (0.59) at −0.75 eV. Within 1.5 eV of the Fermi level it is lowest (0.22) at the upper end of that range."]}, "run_times": {"this_property": ["Our DFT code, r²SCAN single point with density of states, 2 runs (10 atoms, 324 k-points, 1,792-point k-mesh for the density of states): 18 to 67 s each on 16 vCPUs.", "Of these, the runs added for the analysis of the shells (methods run: r²SCAN) used 4.8 vCPU-minutes.", "Of these, the runs added for the analysis of the Fermi level (methods run: r²SCAN) used 18 vCPU-minutes.", "A calculation may also rest on runs that weren't added for it."]}}